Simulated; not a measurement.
{"formula": "P", "space_group": "P-3m1", "property": "one free layer's structure and bands, and the energy to peel it off the crystal", "method": {"name": "r²SCAN+rVV10, with HSE06 for the gap that is marked so", "program": "dft", "known_error": "In our tests its exfoliation energies lay within the wide scatter of measurements for three crystals and 35% under the one measurement for a fourth, the gaps of 11 monolayers were on average a fifth narrower than tunnelling spectra give on a substrate (which itself narrows them), and the ionisation energies of three dichalcogenides were within 0.15 eV of the usual values on a substrate, so that with the narrow gaps their affinities came out 0.4 to 0.6 eV too large, while wide-gap BN's ionisation energy was 1.5 eV too small. Those tests were all without HSE06."}, "notes": ["The layer's values leave out spin–orbit coupling.", "The layer was relaxed with about 14 Å of vacuum between its images, keeping its symmetry, and wasn't tested for distortions or unstable vibrations. Its cell is converged to about 0.3% by its stress, with any steps made between relaxations in fixed cells.", "The space group and the ground state are the bulk crystal's, as are the sizes of the errors in the later notes, though their warnings about the method hold for the layer too."], "caution": "Some of these results are doubtful; see the notes after them.", "structure": {"free_layer": {"layer_group_in_its_standard_setting": "p-3m1", "cell": {"a": 3.264, "b": 3.264, "gamma": 120.0}, "columns": ["element", "x", "y", "height_Å"], "atoms": [["P", 0.3333, 0.6667, -0.613], ["P", 0.6667, 0.3333, 0.613]], "relaxed_in": "r²SCAN+rVV10"}, "bulk_crystal": {"cell": {"a": 3.27, "c": 4.658}, "sites": [["P", "2d", "1/3", "2/3", 0.1317]], "relaxed_in": "r²SCAN+rVV10", "starting_structure": "a calculated one from the Alexandria database"}}, "values": {"exfoliation_energy_meV_per_Å2": 15.4, "exfoliation_energy_meV_per_atom": 71, "layer_band_gap_eV": 2.15, "layer_gap_is_direct": false, "layer_least_direct_gap_eV": 2.36, "layer_valence_top_at": "a point 0.5 of the way from Γ to K", "layer_conduction_bottom_at": "a point 0.7 of the way from Γ to M", "layer_band_gap_hse06_eV": 2.69, "layer_ionisation_energy_eV": 6.42, "layer_electron_affinity_eV": 4.26, "layer_magnetic_order": "none", "layer_thickness_between_outermost_nuclei_Å": 1.23, "layer_strain_when_freed_percent": -0.2, "layer_spacing_in_the_crystal_Å": 4.66, "shortest_contact_between_layers_Å": 3.92}, "ground_state": {"method": "r²SCAN+rVV10", "program": "dft", "energy_above_hull_meV_per_atom": 53, "magnetic_order": "none"}, "notes_on_the_results": {"notes": ["Where the edges lie is less sure than the gap, since other valleys may come close.", "In HSE06, by the DFT code, at the same positions and without spin–orbit coupling, the layer's gap is 2.69 eV, indirect by 0.23 eV. The crystal's gap in HSE06 is 0.81 eV.", "The shortest contact between the crystal's layers is P–P, which may be partly a chemical bond, unlike those in the van der Waals crystals of our tests.", "The remaining notes are on the crystal's structure and ground state.", "The crystal's relaxation began in space group C2/m with 2 atoms in the primitive cell, and ended within 0.03 Å of the higher symmetry of space group P-3m1.", "The crystal lies 53 meV per atom above another structure of this formula, in space group P2/c.", "In r²SCAN+rVV10, a gap as narrow as this crystal's is often half the real one, or less."]}, "run_times": {"this_property": ["r²SCAN+rVV10 single point, 7 runs (2 atoms): from 6 s (100 k-points, cell with vacuum) to 14 s (800 k-points) on 4 vCPUs (AMD EPYC), summing to 68 s.", "r²SCAN+rVV10 relaxation in a fixed cell, 3 runs (2 atoms, 100 k-points, cell with vacuum, 4 steps): 7 to 10 s each on 4 vCPUs (AMD EPYC), summing to 24 s.", "r²SCAN+rVV10 single point with band energies, 3 runs (2 atoms, 49 k-points, cell with vacuum): from 7 s to 9 s (both of those: bands at 43 k-points) on 4 vCPUs (AMD EPYC), summing to 24 s.", "HSE06 single point with band energies, 2 runs (2 atoms): 8 s (98 k-points, bands at 5 k-points, cell with vacuum) and 10 s (320 k-points, bands at 7 k-points) on 16 vCPUs (AMD EPYC).", "Together these used 13 vCPU-minutes."]}}